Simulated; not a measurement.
{"material": "ZrO2 with Ce on 12.5% of the cation sites, with the dopants filling adjacent cation planes in turn, normal to the polar phase's a axis, stress-free", "series": ["ZrO2 with 4 Ce on cation sites, in a cell of 32 formula units, stress-free: the dopants' arrangement changes", "ZrO2 with 4 X on cation sites, in a cell of 32 formula units, with the dopants filling adjacent cation planes in turn, normal to the polar phase's a axis, stress-free: the element X changes"], "method": "Plane-wave PAW DFT in our DFT code, with static nuclei, in a neutral periodic cell of 32 formula units, Zr28Ce4O64. Structures were searched with the learned potential PET-MAD, which also proposed the steps, and relaxed on r²SCAN+rVV10's forces at the k-point (¼, ¼, ¼). Values in r²SCAN, PBEsol and LDA are each relaxed again in that functional, on its own lattice, and HSE06's are single points on the r²SCAN+rVV10 structures. Energies, gaps and charges are taken on four k-points that include Γ, after a search for lower electronic states, which also tries spin in the main method, and in the others if the gap is narrow. A gap is between the last filled and the first empty level there, a defect's included. The smooth cutoff is centred at 570 eV, or 510 eV in HSE06. The cell's edges are free and its angles held. The polar phase's long axis is a, its polar and spacer layers alternate along b, and its polar axis is c. Space groups are those of the pure oxides. The starting state was tested for a plateau by relaxing its atoms further, towards 0.001 eV/Å, and then its cell if they moved, and any fall of over 0.5 meV per formula unit was kept. The reversed states and any minimum on a route weren't tested so. Coordinations are Hoppe's effective ones, with their weighted bond lengths. The dopants' and vacancies' sites aren't searched again in the reversed state, so it can differ in energy. Uniform reversal is a climbing elastic band on which the rows of anions along c are held in step, as is the ions' net shift along a and b. The atoms are otherwise free. A barrier is its top over the starting state. That top wasn't tested for a second unstable direction, so a lower way may lie beside it. The polarisation is half the charge that a reversal moves along c, by Berry phases. Those phases, and the images' and the reversed state's energies, are at (¼, ¼, ¼). The steepest slope is the field along c at which the band's own path would run downhill throughout. Nothing is relaxed in a field, so it only estimates the intrinsic coercive field. Real films switch by nuclei and moving walls, at lower fields. The free path holds no atoms, and its barrier depends on the cell's size. It was searched with PET-MAD, on which its way between the saddles rests. The other methods have only the saddle that is highest in the main one.", "known_errors": ["The checks against measurements give mean differences, for r²SCAN+rVV10 unless another method is named. Our marks were set beforehand. A value's is in brackets, and changes between compositions or stresses have to be within 50% of their size, with 80% going the right way.", "The polarisation by the tetragonal route, against spontaneous ones inferred from Y-doped HfO2 films: 12% off on 3 values (mark 20%). This met our marks.", "That polarisation, against √3 times the remanent one of (111) HfO2 films with Ce, Y or Zr: 2.1 times as large on 5 values (mark 20%); the changes are 46% off; 2 of 2 go the right way. This missed our marks. A remanent value counts only the part of a film that is polar and switches.", "The steepest slope of a uniform reversal's energy against its polarisation, on the route where it's least, against the coercive fields along c of (111) HfO2 films with Ce, Y or Zr: 7.7 times as large on 5 values (mark 50%). This missed our marks. Films switch by nuclei and moving walls.", "Barriers have no measured values. Other dopants weren't checked, nor the effects of vacancies or strain.", "VASP's r²SCAN+rVV10 differs by 4% on 22 barriers (of 74 meV per formula unit on average).", "In undoped crystals, on 24 barriers (of 106 meV per formula unit on average), the differences from the RPA are 5% for r²SCAN+rVV10, 7% for r²SCAN, 5% for PBEsol, 9% for LDA and 12% for HSE06.", "The free path is searched twice, the second time harder, and the lower sound one is kept. ", "Our DFT code warns that the Berry phases' mesh is coarse, but 2×2×4 k-points changed 15 polarisations by 0.3% at most.", "Another quasi-random arrangement of the dopants changed 48 uniform barriers by 11% on average, and 37 meV per formula unit at most."], "starting_state": {"r²SCAN+rVV10": {"a_b_c_A": [5.311, 5.113, 5.13], "volume_per_cation_site_A3": 34.83, "by_element": {"Ce": {"coordination": 6.7, "bond_A": 2.265, "bader_charge_e": 2.41}, "Zr": {"coordination": 6.7, "bond_A": 2.152, "bader_charge_e": 2.69}, "O": {"coordination": 3.4, "bond_A": 2.161, "bader_charge_e": -1.33}}, "mean_anion_shifts_from_fluorite_A": {"tetragonal_along_a": 0.354, "polar_along_c": 0.28, "antipolar_along_c": 0.279}}, "gap_eV": {"r²SCAN+rVV10": 2.28, "HSE06": 3.85}}, "uniform_reversal": {"by the tetragonal structure": {"motion": "The threefold oxygens go back through their fluorite sites, and the same layers end polar.", "barrier_meV_per_formula_unit": {"r²SCAN+rVV10": 25.3, "r²SCAN": 24.9, "PBEsol": 22.3, "HSE06": 23.7}, "polarisation_uC_per_cm2": {"r²SCAN+rVV10": 50.1, "r²SCAN": 47.6, "PBEsol": 50.0, "LDA": 51.7}, "steepest_slope_as_a_field_there_and_back_MV_per_cm": {"r²SCAN+rVV10": [7.3, 7.4], "r²SCAN": [7.1, 7.2], "PBEsol": [6.9, 7.0], "LDA": [7.8, 7.8]}, "reversed_state's_energy_meV_per_formula_unit": {"r²SCAN+rVV10": -0.1, "r²SCAN": -0.1, "PBEsol": -0.1, "LDA": -0.1}, "r²SCAN+rVV10": {"tetragonal_minimum": "yes", "anions'_mean_travel_against_the_cations_A": 0.56, "effective_charge_of_an_anion_over_that_travel_e": -1.95, "images": {"charge_switched_uC_per_cm2": [0.0, 6.9, 13.4, 20.1, 25.5, 37.2, 50.1, 63.0, 74.8, 80.1, 86.8, 93.3, 100.2], "energy_meV_per_formula_unit": [0.0, 4.7, 14.5, 23.1, 25.3, 17.0, 9.5, 16.9, 25.3, 23.1, 14.5, 4.6, -0.1], "largest_force_left_eV_per_A": 0.04}}, "top": {"r²SCAN+rVV10": {"a_b_c_A": [5.28, 5.133, 5.142], "volume_per_cation_site_A3": 34.84, "by_element": {"Ce": {"coordination": 6.9, "bond_A": 2.273, "bader_charge_e": 2.41}, "Zr": {"coordination": 6.4, "bond_A": 2.144, "bader_charge_e": 2.69}, "O": {"coordination": 3.2, "bond_A": 2.157, "bader_charge_e": -1.33}}, "mean_anion_shifts_from_fluorite_A": {"tetragonal_along_a": 0.295, "polar_along_c": -0.129, "antipolar_along_c": -0.1}}, "gap_eV": {"r²SCAN+rVV10": 2.48, "HSE06": 4.01}}}, "with the layers changing roles": {"motion": "The spacer layers turn polar as the polar ones turn into spacers. Halfway is the Pbcn structure, or the tetragonal one where the antipolar shift vanishes.", "barrier_meV_per_formula_unit": {"r²SCAN+rVV10": 25.9, "r²SCAN": 25.4, "PBEsol": 22.7, "HSE06": 24.3}, "polarisation_uC_per_cm2": {"r²SCAN+rVV10": 50.1, "r²SCAN": 47.6, "PBEsol": 50.0, "LDA": 51.7}, "steepest_slope_as_a_field_there_and_back_MV_per_cm": {"r²SCAN+rVV10": [7.3, 7.4], "r²SCAN": [7.2, 7.3], "PBEsol": [6.8, 7.0], "LDA": [7.8, 7.9]}, "reversed_state's_energy_meV_per_formula_unit": {"r²SCAN+rVV10": -0.1, "r²SCAN": -0.1, "PBEsol": -0.2, "LDA": -0.2}, "antipolar_shift_near_halfway_A": {"r²SCAN+rVV10": 0.01, "r²SCAN": 0.0, "PBEsol": 0.0, "LDA": 0.0}, "r²SCAN+rVV10": {"anions'_mean_travel_against_the_cations_A": 0.56, "effective_charge_of_an_anion_over_that_travel_e": -1.95, "images": {"charge_switched_uC_per_cm2": [0.0, 6.0, 11.7, 25.3, 31.9, 39.6, 52.7, 61.4, 69.3, 74.7, 82.4, 88.6, 94.2, 100.2], "energy_meV_per_formula_unit": [0.0, 3.7, 12.1, 21.0, 25.9, 23.7, 15.5, 10.8, 16.3, 23.6, 25.9, 21.1, 11.9, 3.6, -0.1], "largest_force_left_eV_per_A": 0.07}}, "top": {"r²SCAN+rVV10": {"a_b_c_A": [5.281, 5.133, 5.142], "volume_per_cation_site_A3": 34.84, "by_element": {"Ce": {"coordination": 6.9, "bond_A": 2.272, "bader_charge_e": 2.41}, "Zr": {"coordination": 6.4, "bond_A": 2.145, "bader_charge_e": 2.69}, "O": {"coordination": 3.2, "bond_A": 2.157, "bader_charge_e": -1.33}}, "mean_anion_shifts_from_fluorite_A": {"tetragonal_along_a": 0.295, "polar_along_c": -0.128, "antipolar_along_c": 0.101}}, "gap_eV": {"r²SCAN+rVV10": 2.48, "HSE06": 4.02}}}, "across the cation planes": {"motion": "The threefold oxygens go on through a plane of cations, by the Pbcm structure. That moves charge the opposite way to the other two routes.", "barrier_meV_per_formula_unit": {"r²SCAN+rVV10": 124.2, "r²SCAN": 136.6, "PBEsol": 130.8, "LDA": 128.5, "HSE06": 156.9}, "polarisation_uC_per_cm2": {"r²SCAN+rVV10": 67.9, "r²SCAN": 69.8, "PBEsol": 68.7, "LDA": 68.7}, "steepest_slope_as_a_field_there_and_back_MV_per_cm": {"r²SCAN+rVV10": [12.4, 12.4], "r²SCAN": [13.2, 13.2], "PBEsol": [13.1, 13.1], "LDA": [13.1, 13.1]}, "reversed_state's_energy_meV_per_formula_unit": {"r²SCAN+rVV10": 0.0, "r²SCAN": 0.0, "PBEsol": 0.0, "LDA": 0.0}, "r²SCAN+rVV10": {"anions'_mean_travel_against_the_cations_A": 0.723, "effective_charge_of_an_anion_over_that_travel_e": -2.04, "images": {"charge_switched_uC_per_cm2": [0.0, 8.7, 20.2, 34.1, 50.1, 67.9, 85.9, 101.8, 115.6, 127.1, 135.8], "energy_meV_per_formula_unit": [0.0, 7.5, 32.2, 68.9, 106.7, 124.1, 106.3, 68.6, 32.2, 7.6, 0.0], "largest_force_left_eV_per_A": 0.04}}, "top": {"r²SCAN+rVV10": {"a_b_c_A": [5.339, 5.061, 5.032], "volume_per_cation_site_A3": 33.99, "by_element": {"Ce": {"coordination": 6.7, "bond_A": 2.274, "bader_charge_e": 2.4}, "Zr": {"coordination": 6.0, "bond_A": 2.127, "bader_charge_e": 2.67}, "O": {"coordination": 3.0, "bond_A": 2.128, "bader_charge_e": -1.32}}, "mean_anion_shifts_from_fluorite_A": {"tetragonal_along_a": 0.373, "polar_along_c": 0.629, "antipolar_along_c": 0.629}}, "gap_eV": {"r²SCAN+rVV10": 2.27, "HSE06": 3.85}}}}, "easiest_uniform_route": {"r²SCAN+rVV10": "by the tetragonal structure or with the layers changing roles (within 2 meV)", "r²SCAN": "by the tetragonal structure or with the layers changing roles (within 2 meV)", "PBEsol": "by the tetragonal structure or with the layers changing roles (within 2 meV)", "HSE06": "by the tetragonal structure or with the layers changing roles (within 2 meV)"}, "lowest_free_path_found": {"search": "PET-MAD relaxed 14 paths, towards 3 reversed states. The one that was kept, by its r²SCAN+rVV10 top, began as the route with the layers changing roles, taken as a moving front. It has 2 high summits in PET-MAD, of which r²SCAN+rVV10 refined 2.", "barrier_meV_per_formula_unit": {"r²SCAN+rVV10": 22.3, "r²SCAN": 22.9, "PBEsol": 19.1, "LDA": 12.5, "HSE06": 22.2}, "r²SCAN+rVV10": {"barrier_eV_per_cell": 0.71, "barrier_over_the_lowest_uniform_one": 0.88, "rows_of_oxygen_at_the_top": {"under a fifth of the way": 8, "on their way": 6, "over four fifths of the way": 2}}, "top": {"r²SCAN+rVV10": {"a_b_c_A": [5.274, 5.129, 5.141], "volume_per_cation_site_A3": 34.77, "by_element": {"Ce": {"coordination": 7.1, "bond_A": 2.279, "bader_charge_e": 2.41}, "Zr": {"coordination": 6.5, "bond_A": 2.147, "bader_charge_e": 2.69}, "O": {"coordination": 3.3, "bond_A": 2.16, "bader_charge_e": -1.33}}, "mean_anion_shifts_from_fluorite_A": {"tetragonal_along_a": 0.289, "polar_along_c": 0.121, "antipolar_along_c": 0.092}}, "gap_eV": {"r²SCAN+rVV10": 2.46, "HSE06": 3.98}}}, "changes": {"from": "ZrO2 with Ce on 12.5% of the cation sites, stress-free", "the barrier to uniform reversal by the tetragonal structure, in meV per formula unit": {"r²SCAN+rVV10": 1.0, "r²SCAN": 0.4, "PBEsol": 0.0, "LDA": -0.7, "HSE06": -0.6, "methods_agree_on_the_sign": "too close to tell"}, "the barrier to uniform reversal with the layers changing roles, in meV per formula unit": {"r²SCAN+rVV10": 1.2, "r²SCAN": 0.8, "PBEsol": 0.5, "LDA": 0.7, "HSE06": 0.3, "methods_agree_on_the_sign": "too close to tell"}, "the barrier to uniform reversal across the cation planes, in meV per formula unit": {"r²SCAN+rVV10": -5.0, "r²SCAN": -5.3, "PBEsol": -4.3, "LDA": -5.0, "HSE06": -5.1, "methods_agree_on_the_sign": "yes"}, "the barrier on the lowest free path found, in meV per formula unit": {"r²SCAN+rVV10": 0.3, "r²SCAN": 0.4, "PBEsol": -0.8, "LDA": -2.2, "HSE06": -0.1, "methods_agree_on_the_sign": "too close to tell"}, "the polarisation that reverses by the tetragonal structure, in μC/cm²": {"r²SCAN+rVV10": 2.4, "r²SCAN": 1.9, "PBEsol": 2.0, "LDA": 2.4, "methods_agree_on_the_sign": "yes"}, "the polarisation that reverses across the cation planes, in μC/cm²": {"r²SCAN+rVV10": -2.8, "r²SCAN": -2.3, "PBEsol": -2.3, "LDA": -2.9, "methods_agree_on_the_sign": "yes"}}, "r²SCAN+rVV10_structure_at_the_top_by_the_tetragonal_structure": {"cell_A": [[10.56, 0.0, 0.0], [0.0, 10.266, 0.0], [0.0, 0.0, 10.283]], "fractional_positions": {"Ce": "0.9957 0.9999 0.0217; 0.9992 0.0012 0.5188; 0.0027 0.2555 0.2691; 0.0029 0.7438 0.7715", "Zr": "0.0050 0.2500 0.7726; 0.9902 0.5063 0.0249; 0.9983 0.5006 0.5246; 0.0063 0.7411 0.2764; 0.2621 0.0092 0.2795; 0.2592 0.0045 0.7762; 0.2465 0.2508 0.0216; 0.2467 0.2500 0.5268; 0.2620 0.5061 0.2769; 0.2612 0.5056 0.7799; 0.2429 0.7462 0.0311; 0.2472 0.7483 0.5265; 0.4894 0.0029 0.0283; 0.4945 0.0037 0.5292; 0.5090 0.2458 0.2790; 0.5082 0.2457 0.7795; 0.4935 0.5047 0.0296; 0.4918 0.5024 0.5300; 0.5078 0.7472 0.2799; 0.5062 0.7483 0.7790; 0.7526 0.0009 0.2760; 0.7537 0.0028 0.7756; 0.7393 0.2423 0.0306; 0.7419 0.2457 0.5289; 0.7546 0.5048 0.2780; 0.7546 0.4964 0.7756; 0.7373 0.7461 0.0242; 0.7384 0.7404 0.5278", "O": "0.1511 0.1193 0.1462; 0.1212 0.1252 0.3965; 0.1528 0.1222 0.6499; 0.1087 0.1253 0.8919; 0.0948 0.3655 0.1153; 0.1623 0.3762 0.3867; 0.0852 0.3563 0.6237; 0.1696 0.3591 0.8695; 0.1474 0.6149 0.1548; 0.1036 0.6244 0.4044; 0.1497 0.6115 0.6469; 0.1115 0.6126 0.9063; 0.0884 0.8477 0.1299; 0.1634 0.8660 0.3797; 0.1070 0.8604 0.6316; 0.1603 0.8696 0.8873; 0.3961 0.1362 0.1491; 0.3612 0.1364 0.4003; 0.3987 0.1358 0.6490; 0.3565 0.1332 0.8984; 0.3389 0.3928 0.1293; 0.4143 0.3897 0.3803; 0.3383 0.3932 0.6295; 0.4159 0.3892 0.8816; 0.3964 0.6368 0.1488; 0.3562 0.6350 0.3979; 0.3968 0.6367 0.6474; 0.3557 0.6357 0.8994; 0.3335 0.8939 0.1287; 0.4132 0.8906 0.3799; 0.3434 0.8917 0.6295; 0.4099 0.8898 0.8795; 0.6391 0.1142 0.1480; 0.6048 0.1134 0.3973; 0.6442 0.1157 0.6472; 0.6033 0.1137 0.8981; 0.5881 0.3607 0.1300; 0.6631 0.3578 0.3792; 0.5877 0.3609 0.6318; 0.6650 0.3566 0.8802; 0.6445 0.6161 0.1486; 0.6034 0.6133 0.3991; 0.6432 0.6137 0.6497; 0.6009 0.6149 0.8980; 0.5813 0.8593 0.1305; 0.6616 0.8573 0.3812; 0.5901 0.8611 0.6314; 0.6556 0.8598 0.8801; 0.8794 0.1311 0.1497; 0.8500 0.1326 0.4009; 0.8912 0.1298 0.6548; 0.8496 0.1370 0.8962; 0.8397 0.3857 0.1329; 0.9035 0.3987 0.3862; 0.8385 0.3787 0.6363; 0.9174 0.3922 0.8779; 0.8953 0.6303 0.1489; 0.8510 0.6399 0.3938; 0.8887 0.6194 0.6416; 0.8482 0.6262 0.9017; 0.8268 0.8843 0.1274; 0.9101 0.8916 0.3612; 0.8403 0.8770 0.6308; 0.8939 0.8870 0.8770"}}, "run_times": ["tighter r²SCAN+rVV10 relaxations of the phases in our DFT code, 4 runs (96 atoms): 55 to 155 s each on 8 vCPUs (AMD EPYC, Intel Xeon).", "one route's r²SCAN+rVV10 relaxations and elastic bands in our DFT code, with starts and steps from PET-MAD, 3 runs (96 atoms): 870 to 2,331 s each on 8 vCPUs (AMD EPYC, Intel Xeon).", "a search for paths with PET-MAD, and its r²SCAN+rVV10 saddles in our DFT code, 2 runs (96 atoms): 1,988 to 2,985 s each on 16 vCPUs (Intel Xeon).", "r²SCAN+rVV10 single points in our DFT code, with a search for lower electronic states and Bader charges (96 atoms): 1,520 s on 8 vCPUs (AMD EPYC).", "the phases, bands and saddle relaxed again in r²SCAN, in our DFT code, with steps from PET-MAD (96 atoms): 1,621 s on 8 vCPUs (AMD EPYC).", "tighter r²SCAN relaxations of the phases in our DFT code (96 atoms): 222 s on 8 vCPUs (AMD EPYC).", "r²SCAN single points in our DFT code, with a search for lower electronic states (96 atoms): 927 s on 8 vCPUs (AMD EPYC).", "the phases, bands and saddle relaxed again in PBEsol, in our DFT code, with steps from PET-MAD (96 atoms): 1,321 s on 8 vCPUs (AMD EPYC).", "tighter PBEsol relaxations of the phases in our DFT code (96 atoms): 315 s on 8 vCPUs (Intel Xeon).", "PBEsol single points in our DFT code, with a search for lower electronic states (96 atoms): 565 s on 8 vCPUs (Intel Xeon).", "the phases, bands and saddle relaxed again in LDA, in our DFT code, with steps from PET-MAD (96 atoms): 1,414 s on 8 vCPUs (AMD EPYC).", "tighter LDA relaxations of the phases in our DFT code (96 atoms): 115 s on 8 vCPUs (AMD EPYC).", "LDA single points in our DFT code, with a search for lower electronic states (96 atoms): 323 s on 8 vCPUs (AMD EPYC).", "HSE06 single points in our DFT code, with a search for lower electronic states (96 atoms): 3,089 s on 16 vCPUs (AMD EPYC).", "r²SCAN+rVV10 single points in our DFT code, with a search for lower electronic states and Berry phases (96 atoms): 3,082 s on 8 vCPUs (Intel Xeon).", "r²SCAN single points in our DFT code, with a search for lower electronic states and Berry phases (96 atoms): 2,529 s on 8 vCPUs (AMD EPYC).", "PBEsol single points in our DFT code, with a search for lower electronic states and Berry phases (96 atoms): 1,859 s on 8 vCPUs (Intel Xeon).", "LDA single points in our DFT code, with a search for lower electronic states and Berry phases (96 atoms): 1,033 s on 8 vCPUs (AMD EPYC)."]}